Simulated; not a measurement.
{"formula": "C22H14N8O14", "space_group": "P-1", "property": "effective masses", "method": {"name": "r²SCAN+rVV10 without spin–orbit coupling or phonons, as the bare bands' conductivity masses, averaged over each edge's carriers at 300 K", "program": "The DFT code and BoltzTraP2 26.3.1"}, "notes": ["A carrier's mass is the harmonic mean over directions.", "The distance to the next band is the least at one k-point, among the states within 0.1 eV of the edge.", "A density-of-states mass gives the effective density of states at 300 K, and can lie under the conductivity mass where a band isn't parabolic.", "Values are capped at 50 mₑ. A heavier mass is only rough, and the interpolation's noise can make it far too light.", "Coordinates of k are in the reciprocal axes of the conventional cell.", "The remaining notes are on the crystal's structure and ground state.", "In a crystal of molecules, the gap in r²SCAN+rVV10 was typically 35 to 45% narrower than by G₀W₀ in our tests."], "caution": "Some of these results are doubtful; see the notes after them.", "structure": {"cell": {"a": 5.247, "b": 10.424, "c": 10.828, "alpha": 107.23, "beta": 92.96, "gamma": 95.33}, "sites": [["C", "2i", -0.0023, 0.2161, 0.0011], ["C", "2i", 0.0133, 0.1671, 0.4641], ["C", "2i", 0.0531, 0.5666, 0.8575], ["C", "2i", 0.082, 0.0652, 0.5152], ["C", "2i", 0.1378, 0.6711, 0.967], ["C", "2i", 0.1544, 0.4301, 0.2356], ["C", "2i", 0.1677, 0.2883, 0.4941], ["C", "2i", 0.2097, 0.2072, 0.0785], ["C", "2i", 0.2856, 0.3098, 0.192], ["C", "2i", 0.3095, 0.0912, 0.5965], ["C", "2i", 0.4607, 0.2127, 0.6204], ["H", "2i", 0.1224, 0.3722, 0.4604], ["H", "2i", 0.1573, 0.8449, 0.6005], ["H", "2i", 0.2988, 0.6633, 0.0302], ["H", "2i", 0.3171, 0.121, 0.0499], ["H", "2i", 0.3722, 0.0203, 0.6437], ["H", "2i", 0.3616, 0.7603, 0.318], ["H", "2i", 0.5102, 0.3962, 0.5907], ["O", "2i", 0.0463, 0.3364, 0.7828], ["O", "2i", 0.0622, 0.0192, 0.8471], ["O", "2i", 0.1982, 0.5176, 0.3432], ["O", "2i", 0.2826, 0.8879, 0.1776], ["O", "2i", 0.381, 0.6072, 0.6478], ["O", "2i", 0.4079, 0.4547, 0.8687], ["O", "2i", 0.425, 0.8206, 0.7541], ["N", "2i", 0.0788, 0.8911, 0.1175], ["N", "2i", 0.1781, 0.4449, 0.8338], ["N", "2i", 0.3881, 0.3064, 0.5682], ["N", "2i", 0.4946, 0.7068, 0.7319]], "relaxed_in": "r²SCAN+rVV10", "starting_structure": "a measured one from the Crystallography Open Database"}, "values": {"electron_mass_mₑ": 11, "electron_masses_by_direction_mₑ": {"at 11° from b": 5.6, "at 6° from the normal to the ab plane": 16, "at 4° from a": 35}, "electron_density_of_states_mass_mₑ": 11, "effective_density_of_conduction_states_at_300_K_per_cm3": 9.6e+20, "conduction_bottom_at": "zone-boundary point k = (0.5, 0, −0.5)", "distance_to_the_next_conduction_band_eV": 0.01, "hole_mass_mₑ": 7.9, "hole_masses_by_direction_mₑ": {"at 4° from b": 3.3, "at 8° from the normal to the bc plane": 16, "at 2° from the normal to the ab plane": "over 50"}, "hole_density_of_states_mass_mₑ": 7.0, "effective_density_of_valence_states_at_300_K_per_cm3": 4.7e+20, "valence_top_at": "zone-boundary point k = (0.5, −0.5, 0)", "distance_to_the_next_valence_band_eV": 0.02}, "ground_state": {"method": "r²SCAN+rVV10", "program": "dft", "energy_above_hull_meV_per_atom": 533, "magnetic_order": "none"}, "notes_on_the_results": {"notes": ["Holes, whose edge lies at the zone-boundary point k = (0.5, −0.5, 0): 3.27 mₑ at 4° from b, 15.5 at 8° from the normal to the bc plane and 100 at 2° from the normal to the ab plane, with a harmonic mean of 7.89. Their density-of-states mass, with all bands and valleys, is 7.05 mₑ. At the edge's own wavevector, the next band lies 0.20 eV lower. Among the states within 0.1 eV of the edge, that vertical distance falls to about 0.02 eV.", "HSE06 puts the conduction bottom near k = (0.24, 0.14, −0.51), so the electrons' masses may differ from these.", "The remaining notes are on the crystal's structure and ground state.", "Its volume ends 6% smaller than in the measured structure from which it began. The calculation leaves out thermal and zero-point expansion."], "on_the_method": {"known_error": "We have no test on crystals of molecules or on bands as narrow as its electrons' and holes', whose masses depend strongly on the functional, and whose real carriers often hop as small polarons."}}, "run_times": {"this_property": ["r²SCAN+rVV10 single point with band energies, 6 runs (58 atoms, 20 k-points): from 11 s (bands at 1 k-point) to 1.9 min (bands at 320 k-points) on 16 vCPUs (Intel Xeon), summing to 5.4 min.", "BoltzTraP2, band interpolation and Boltzmann transport (58 atoms, 8 bands, 366 irreducible k-points): 6 s on 4 vCPUs (AMD EPYC).", "Together these used 87 vCPU-minutes."]}}